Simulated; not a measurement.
{"formula": "Ba3La4Te8", "space_group": "C2/m", "property": "relaxed structure and formation energy", "method": {"name": "r²SCAN+rVV10", "program": "dft"}, "notes": ["A learned potential took the relaxation's first steps, and DFT finished it. No distortion of lower symmetry was looked for, except any that an order of spins or orbitals brings, so the crystal may be unstable against one.", "The values with spin–orbit coupling rest on a further run, with no atom moved. All the others leave it out.", "The hull is built from a list of measured and predicted phases of these elements, in the same method. Most of those were relaxed by a learned potential and then loosely by DFT, which in a few left the potential's cell as it was.", "The states at the Fermi level are averaged over about 0.1 eV.", "A label such as Ba1 counts that element's sites, in the structure's order.", "The formation energy is relative to bcc Ba, double hcp La and trigonal Te.", "Our list of phases has no other structure of this formula, so none was compared."], "values": {"formation_energy_eV_per_atom": -1.89, "energy_above_hull_meV_per_atom": 79, "cohesive_energy_eV_per_atom": 4.8, "band_gap_eV": 0.0, "states_at_fermi_level_per_eV_per_atom": 0.36, "unenhanced_sommerfeld_coefficient_mJ_per_K2_per_mol_of_atoms": 0.85, "density_g_per_cm3": 5.54, "volume_Å3_per_atom": 39.75, "magnetic_order": "none", "formation_energy_with_spin_orbit_eV_per_atom": -1.884, "band_gap_with_spin_orbit_eV": 0.0, "states_at_fermi_level_with_spin_orbit_per_eV_per_atom": 0.36, "dimensions_of_bonding": 3, "is_polar": false, "nearest_neighbours_Å": {"La–Te": 3.21, "Ba–Te": 3.33}, "neighbours": {"Ba1": "6 Te (2 at 3.43, 2 at 3.44 and 2 at 3.45 Å) [BaTe₆ octahedron, angles 86 to 94°]", "Ba2": "6 Te (2 at 3.33 and 4 at 3.35 Å) [BaTe₆ octahedron, angles 86 to 94°]", "La1": "6 Te (2 at 3.21, 2 at 3.25 and 2 at 3.26 Å) [LaTe₆ octahedron]", "La2": "6 Te (2 at 3.23, 2 at 3.27 and 2 at 3.30 Å) [LaTe₆ octahedron]", "La3": "6 Te (2 at 3.33, 2 at 3.34 and 2 at 3.35 Å) [LaTe₆ octahedron, angles 87 to 93°]", "Te1": "3 La (1 at 3.25 and 2 at 3.35 Å) and 3 Ba (2 at 3.33 and 1 at 3.43 Å)", "Te2": "3 La (1 at 3.27 and 2 at 3.33 Å) and 2 Ba at 3.35 Å", "Te3": "4 La (1 at 3.26, 1 at 3.30 and 2 at 3.34 Å) and 1 Ba at 3.44 Å", "Te4": "2 La at 3.21 and 3.23 Å and 3 Ba (2 at 3.35 and 1 at 3.45 Å)"}, "lowest_mixture_of_other_formulas": [{"formula": "BaLa2Te4", "space_group": "I-42d", "share_of_atoms": 0.467, "formation_energy_eV_per_atom": -1.958, "structure_is_by_analogy": true}, {"formula": "BaTe", "space_group": "Fm-3m", "share_of_atoms": 0.267, "formation_energy_eV_per_atom": -2.114, "structure_is_from": "the Materials Project"}, {"formula": "LaTe", "space_group": "Fm-3m", "share_of_atoms": 0.267, "formation_energy_eV_per_atom": -1.842, "structure_is_from": "the Materials Project"}], "energy_above_that_mixture_meV_per_atom": 79}, "structure": {"cell": {"a": 13.325, "b": 13.363, "c": 9.349, "beta": 134.24}, "sites": [["Ba", "2a", 0, 0, 0], ["Ba", "4e", 0.25, 0.25, 0], ["La", "2b", 0, 0.5, 0], ["La", "2d", 0, 0.5, 0.5], ["La", "4f", 0.25, 0.25, 0.5], ["Te", "4g", 0, 0.2566, 0], ["Te", "4h", 0, 0.255, 0.5], ["Te", "4i", 0.2594, 0, 0.514], ["Te", "4i", 0.2678, 0, 0.018]], "relaxed_in": "r²SCAN+rVV10", "before_relaxation": {"source": "a calculated one from the Alexandria database", "space_group": "C2/m", "cell": {"a": 13.418, "b": 13.457, "c": 9.407, "beta": 134.21}, "sites": [["Ba", "2a", 0, 0, 0], ["Ba", "4e", 0.25, 0.25, 0], ["La", "2b", 0, 0.5, 0], ["La", "2d", 0, 0.5, 0.5], ["La", "4f", 0.25, 0.25, 0.5], ["Te", "4g", 0, 0.2572, 0], ["Te", "4h", 0, 0.2566, 0.5], ["Te", "4i", 0.2613, 0, 0.5151], ["Te", "4i", 0.2701, 0, 0.0204]]}}, "notes_on_the_results": {"notes": ["Through its 6 Te, Ba1 shares edges with 4 Ba and 6 La, and corners with 6 La. Through its 6 Te, Ba2 shares edges with 2 Ba and 8 La, and corners with 6 Ba (Ba–Te–Ba 174 to 178°). Through its 6 Te, La1 shares edges with 4 Ba and 6 La, and corners with 6 Ba. Through its 6 Te, La2 shares edges with 6 Ba and 6 La. Through its 6 Te, La3 shares edges with 6 Ba and 4 La, and corners with 6 La (La–Te–La 177 to 178°).", "No lower state came from starting with parallel or opposed spins."], "on_the_method": {"known_error": "On compounds with a large volume per atom in our tests, it missed measured formation enthalpies by 0.06 eV per atom and volumes by 1.7% on average. Its competing phases and elements may have used any of our builds. Put on one zero, their energies agreed within 0.13 meV per atom in nine of ten, but about one magnetic run in fifty ended in another state."}}, "run_times": {"relaxation_and_ground_state": ["The learned potential PET-MAD, first guess at the structure, which DFT may not use (15 atoms): 12 s on 4 vCPUs (AMD EPYC).", "r²SCAN+rVV10 single point (15 atoms, 16 k-points, spin-polarised): 22 s on 4 vCPUs (AMD EPYC).", "r²SCAN+rVV10 single point, 11 runs (light settings): from 10 s (15 atoms, 60 k-points) to 32 s (30 atoms, 32 k-points, spin-polarised) on 16 vCPUs (Intel Xeon), summing to 3.6 min.", "r²SCAN+rVV10 relaxation, 2 runs (15 atoms): 31 s (144 k-points, 3 steps) and 32 s (4×4×4 k-mesh, 5 steps) on 16 vCPUs (Intel Xeon).", "r²SCAN+rVV10 single point with band energies (15 atoms, 75 k-points, bands at 134 k-points): 52 s on 16 vCPUs (Intel Xeon).", "r²SCAN+rVV10 single point with density of states (15 atoms, 3×3×3 k-mesh, 6×6×6 k-mesh for the density of states): 18 s on 16 vCPUs (Intel Xeon).", "r²SCAN+rVV10+SOC single point with density of states (15 atoms, 3×3×3 k-mesh, 6×6×6 k-mesh for the density of states): 69 s on 16 vCPUs (Intel Xeon).", "Together these used 1.9 vCPU-hours."]}}